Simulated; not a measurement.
{"formula": "CdCr2Se4", "space_group": "Fd-3m", "property": "the electronic and static permittivities, Born charges and optical vibrations at Γ", "method": {"name": "the dielectric response, starting from the crystal as relaxed in r²SCAN+D4", "program": "our DFT code", "run_in": "PBEsol+U", "as_run": ["Perturbation theory here doesn't take r²SCAN+D4 with spin, so the crystal was relaxed again in PBEsol+U, with a U of 2.8 eV on Cr. Its cell is then the same size, and its gap on the k-mesh is 0.28 eV."], "in_general": "Perturbation theory gives the electronic permittivity and Born charges, without dispersion corrections. Where it can't take the ground state's functional, the crystal is relaxed in another. Harmonic vibrations give the ions' part. Against measurements, r²SCAN's electronic permittivity was typically 5% off (HSE06's 2%), at worst 31% high or 66% low, and the top frequency 3%. Across 120 crystals, r²SCAN's static permittivity was typically 4% off below 20, and 21% above. Our DFT code gives the electrons' response and force constants. A repeat uses VASP. Our own scripts take slopes where VASP gives only forces or Berry phases, impose symmetry and sum rules, find the modes, and apply Gonze and Lee's formulas.", "caveats": ["In our tests on other crystals, without a U, PBEsol's electronic permittivity was typically 10% above measurement, and more at narrow gaps."]}, "notes": ["Our DFT code calculated the response to a field and the vibrations at Γ by perturbation theory in PBEsol+U, for the relaxed crystal, in its magnetic order."], "structure": {"origin_choice": 2, "cell": {"a": 10.764}, "sites": [["Cd", "8a", 0.125, 0.125, 0.125], ["Cr", "16d", 0.5, 0.5, 0.5], ["Se", "32e", 0.2645, 0.2645, 0.2645]], "relaxed_in": "r²SCAN+D4", "starting_structure": "a measured one from the Crystallography Open Database"}, "values": {"electronic_permittivity": 11.93, "static_permittivity": 13.8, "refractive_index": 3.454, "birefringence": 0, "lowest_optical_vibration_at_Γ_in_cm⁻¹": 77, "highest_vibration_at_Γ_without_the_longitudinal_shift_in_cm⁻¹": 293, "highest_vibration_at_Γ_with_the_longitudinal_shift_in_cm⁻¹": 293}, "notes_on_the_results": {"notes": ["Perturbation theory here doesn't take r²SCAN+D4 with spin, so the crystal was relaxed again in PBEsol+U, with a U of 2.8 eV on Cr. Its cell is then the same size, and its gap on the k-mesh is 0.28 eV. In our tests on other crystals, without a U, PBEsol's electronic permittivity was typically 10% above measurement, and more at narrow gaps.", "Electronic permittivity ε∞, with the ions held: 11.93. Well below the gap and above the vibrations, the mean gives a refractive index of 3.454.", "Born charges in e, as means over directions: Cd +2.18, Cr +1.53 (principal values +0.80, +0.80 and +2.99), Se −1.31.", "Static permittivity, with the ions free and the cell held: 13.8. Of the 1.91 that the ions add to the mean, 0.92 comes from the vibration at 272 cm⁻¹ (kinetic energy 75% Cr and 25% Se), 0.69 from that at 77 cm⁻¹ (47% Cd, 41% Se and 12% Cr) and 0.30 from that at 179 cm⁻¹ (52% Se, 31% Cd and 17% Cr). The polar vibrations' mean frequency, weighted by what each adds and taken over inverse squares, is 118 cm⁻¹.", "Optical vibrations at Γ, without the longitudinal shift, in cm⁻¹: 77* (×3), 81 (×3), 83 (×3), 136 (×2), 137 (×3), 147 (×2), 158 (×3), 179* (×3), 204, 207 (×3), 221, 241 (×2), 249 (×3), 272* (×3), 285* (×3), 293. Those marked * are infrared-active. The lowest one's kinetic energy is 47% Cd, 41% Se and 12% Cr, and the highest one's 91% Cr. With the field that a long polar wave brings, the polar vibrations reach 285 cm⁻¹ at most, so the highest frequency is still the 293 of one that isn't polar."]}, "run_times": {"this_calculation": ["Our DFT code, PBEsol+U single point, 14 runs (14 atoms, spin-polarised): from 10 s to 64 s (both of those: 16 k-points, light settings) on 4 vCPUs (Intel Xeon), summing to 8.1 min.", "Our DFT code, PBEsol+U search for the lowest filling of the orbitals, 2 runs (14 atoms, 2×2×2 k-mesh, spin-polarised, light settings): 13 to 19 s each on 4 vCPUs (Intel Xeon).", "Our DFT code, PBEsol+U relaxation (14 atoms, 4×4×4 k-mesh, spin-polarised, 4 steps): 2.5 min on 4 vCPUs (Intel Xeon).", "Our DFT code, PBEsol+U single point with band energies, 2 runs (14 atoms, 5×5×5 k-mesh, spin-polarised): 72 s (bands at 19 k-points) and 99 s (bands at 33 k-points) on 4 vCPUs (Intel Xeon).", "Our DFT code, PBEsol+U DFPT Γ-point phonons, permittivity and Born charges with their ground state (14 atoms, 5×5×5 k-mesh, 10×10×10 k-mesh for the field's response in a reduced basis, spin-polarised): 6.2 min on 32 vCPUs (Intel Xeon).", "Together these used 4.2 vCPU-hours."]}}